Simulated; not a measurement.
{"formula": "CaIn2P2", "space_group": "P6_3/mmc", "property": "phonon spectrum", "method": {"name": "harmonic phonons by finite displacements in r²SCAN", "program": "The DFT code for the forces and phonopy 4.13 for the interpolation, with our own scripts for the force constants and sums", "known_error": "In our tests of r²SCAN on insulators without moments, the highest optical frequency at Γ, without any longitudinal shift, was typically 1.3% from the measured one (91 crystals) and the entropy at 298 K 1.2% (62), with nine in ten within about 6 and 4%, but one soft polar mode was 30% too low."}, "notes": ["The force constants are from frozen waves at 8 distinct wavevectors, on a superlattice that is at least 14 Å across.", "The LO–TO splitting is from Born charges and ε∞ found by perturbation theory with r²SCAN.", "The optical frequencies at Γ are without the shift of the longitudinal modes.", "The sums over the modes are given whether or not the crystal survives to each temperature, and leave out anharmonicity and thermal expansion.", "An instability between the calculated wavevectors could be missed, as could a weak one to a uniform strain.", "The Debye temperature is that of a Debye spectrum with the same mean frequency, and can lie far from the usual one, which rests on the sound waves.", "The dispersion's lines are in the reciprocal axes of the conventional cell, and run from Γ up to the wave that doubles the primitive cell. A point with * is interpolated, which is least sure for the lowest branches, and can make a real mode imaginary. At ζ = 0 the longitudinal modes have their shift for that direction."], "structure": {"cell": {"a": 4.048, "c": 17.479}, "sites": [["Ca", "2a", 0, 0, 0], ["In", "4f", "1/3", "2/3", 0.1701], ["P", "4f", "1/3", "2/3", 0.6027]], "relaxed_in": "r²SCAN", "starting_structure": "a measured one from the Crystallography Open Database"}, "values": {"has_imaginary_modes": false, "highest_frequency_cm-1": 328, "optical_frequencies_at_gamma_cm-1": [40, 40, 55, 55, 65, 65, 79, 119, 135, 135, 136, 136, 163, 206, 224, 226, 258, 258, 259, 259, 260, 260, 260, 260, 281, 286, 303], "highest_longitudinal_frequency_at_gamma_cm-1": 328, "frequencies_at_zone_boundary_cm-1": {"A": [25, 25, 25, 25, 47, 47, 62, 62, 62, 62, 135, 135, 135, 135, 143, 143, 218, 218, 259, 259, 259, 259, 260, 260, 260, 260, 284, 284, 302, 302], "M": [65, 66, 72, 75, 76, 80, 84, 103, 104, 128, 140, 145, 145, 147, 168, 170, 208, 210, 237, 240, 249, 249, 267, 267, 273, 273, 304, 312, 317, 321], "L": [68, 68, 69, 69, 79, 79, 91, 91, 119, 119, 145, 145, 145, 145, 169, 169, 209, 209, 239, 239, 249, 249, 267, 267, 273, 273, 308, 308, 320, 320]}, "dispersion_cm-1": {"(ζ, 0, 0)": {"ζ = 0": [0, 0, 0, 40, 40, 55, 55, 65, 65, 79, 119, 135, 135, 136, 137, 163, 206, 224, 226, 258, 258, 259, 259, 260, 260, 260, 281, 286, 303, 328], "ζ = 1/4*": [59, 59, 67, 69, 69, 70, 78, 89, 89, 100, 138, 139, 139, 147, 166, 178, 180, 190, 229, 243, 255, 267, 267, 268, 272, 274, 289, 302, 309, 326], "ζ = 1/2": [65, 66, 72, 75, 76, 80, 84, 103, 104, 128, 140, 145, 145, 147, 168, 170, 208, 210, 237, 240, 249, 249, 267, 267, 273, 273, 304, 312, 317, 321]}, "(ζ, ζ, 0)": {"ζ = 0": [0, 0, 0, 40, 40, 55, 55, 65, 65, 79, 119, 135, 135, 136, 137, 163, 206, 224, 226, 258, 258, 259, 259, 260, 260, 260, 281, 286, 303, 328], "ζ = 1/3": [74, 74, 84, 84, 93, 96, 100, 101, 108, 108, 142, 142, 167, 167, 179, 179, 180, 180, 237, 237, 244, 244, 288, 288, 301, 301, 304, 304, 310, 311], "ζ = 1/2": [65, 66, 72, 75, 76, 80, 84, 103, 104, 128, 140, 145, 145, 147, 168, 170, 208, 210, 237, 240, 249, 249, 267, 267, 273, 273, 304, 312, 317, 321]}, "(0, 0, ζ)": {"ζ = 0": [0, 0, 0, 40, 40, 55, 55, 65, 65, 79, 119, 135, 135, 136, 136, 163, 207, 226, 258, 258, 259, 259, 260, 260, 260, 260, 281, 286, 301, 303], "ζ = 1/4*": [13, 13, 24, 35, 35, 58, 58, 64, 64, 68, 128, 135, 135, 136, 136, 157, 211, 224, 259, 259, 259, 259, 260, 260, 260, 260, 282, 285, 301, 303], "ζ = 1/2": [25, 25, 25, 25, 47, 47, 62, 62, 62, 62, 135, 135, 135, 135, 143, 143, 218, 218, 259, 259, 259, 259, 260, 260, 260, 260, 284, 284, 302, 302]}}, "density_of_states": {"bin_width_cm-1": 20, "percent_of_modes": [0, 1, 2, 15, 11, 4, 4, 10, 7, 5, 2, 5, 6, 12, 5, 9, 2]}, "mean_frequency_cm-1": 181, "mean_frequency_by_element_cm-1": {"Ca": 164, "In": 115, "P": 255}, "debye_temperature_of_the_mean_frequency_K": 347, "widest_gap_cm-1": 0, "zero_point_energy_meV_per_atom": 33.6, "vibrational_free_energy_meV_per_atom": {"50 K": 33, "100 K": 29, "200 K": 11, "298 K": -19, "600 K": -150, "1000 K": -384}, "vibrational_entropy_J_per_K_mol_atoms": {"50 K": 3.7, "100 K": 11.2, "200 K": 23.9, "298 K": 32.8, "600 K": 49.6, "1000 K": 62.2}, "isochoric_heat_capacity_J_per_K_mol_atoms": {"50 K": 7.1, "100 K": 14.8, "200 K": 21.3, "298 K": 23.1, "600 K": 24.5, "1000 K": 24.8}, "isochoric_specific_heat_at_298_K_J_per_g_K": 0.349, "mean_on_site_force_constant_N_per_m": {"Ca": 68, "In": 116, "P": 126}, "rms_displacement_along_one_axis_at_298_K_Å": {"Ca": 0.099, "In": 0.095, "P": 0.088}, "rms_displacement_along_one_axis_at_0_K_Å": {"Ca": 0.053, "In": 0.04, "P": 0.05}, "rms_displacement_by_axis_at_298_K_Å": {"Ca": {"c": 0.105, "perpendicular to c": 0.097}, "In": {"c": 0.091, "perpendicular to c": 0.097}, "P": {"c": 0.096, "perpendicular to c": 0.084}}}, "ground_state": {"method": "r²SCAN", "program": "dft", "energy_above_hull_meV_per_atom": 0, "magnetic_order": "none"}, "notes_on_the_results": {"notes": ["The zone's boundary is listed only where a wave doubles the cell. The softest mode there has 71% of its kinetic energy on In, 18% on P and 12% on Ca, and moves the atoms mostly perpendicular to c.", "The spectrum has no gap wider than 6 cm⁻¹.", "The remaining notes are on the crystal's structure and ground state.", "At its size, the gap in r²SCAN is typically 20 to 40% too narrow, by our tests, and can be under half the real one."]}, "run_times": {"this_property": ["r²SCAN single point (10 atoms, 432 k-points): 17 s on 4 vCPUs (AMD EPYC).", "r²SCAN single point, 34 runs: from 24 s (10 atoms, 432 k-points) to 5.6 min (60 atoms, 72 k-points) on 16 vCPUs (AMD EPYC), summing to 62 min.", "r²SCAN DFPT permittivity and Born charges with their ground state (10 atoms, 128 k-points, further k-points of its own for the field's response): 34 s on 16 vCPUs (AMD EPYC).", "phonopy, phonon spectrum and thermal properties from given force constants (10 atoms): 2 s on 4 vCPUs (AMD EPYC).", "phonopy, phonon density of states from given force constants (10 atoms): 2 s on 4 vCPUs (AMD EPYC).", "phonopy, phonon dispersion from given force constants (10 atoms): 1 s on 4 vCPUs (AMD EPYC).", "Together these used 17 vCPU-hours."]}}